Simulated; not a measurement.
{"formula": "GdNiAl2", "space_group": "Cmcm", "property": "relaxed structure and formation energy", "method": {"name": "r²SCAN", "program": "dft", "known_error": "On alloys and other crystals with few anions or none in our tests, it missed measured formation enthalpies by 0.05 eV per atom and volumes by 1.5% on average. Its competing phases and elements may have used one too. Put on one zero, their energies agreed within 0.13 meV per atom in nine of ten, but about one magnetic run in fifty ended in another state."}, "notes": ["A learned potential took the relaxation's first steps, and DFT finished it. No distortion of lower symmetry was looked for, except any that an order of spins or orbitals brings, so the crystal may be unstable against one.", "The hull is built from a list of measured and predicted phases of these elements, in the same method. Most of those were relaxed by a learned potential and then loosely by DFT, which in a few left the potential's cell as it was.", "In our tests the cohesive energies of 22 transition metals missed by 0.4 eV per atom on average, and a compound carries its elements' errors in proportion.", "The states at the Fermi level are averaged over about 0.1 eV.", "The formation energy is relative to ferromagnetic hcp Gd, ferromagnetic fcc Ni and fcc Al.", "Our list of phases has no other structure of this formula, so none was compared.", "r²SCAN can choose the wrong magnetic order in a metal."], "values": {"formation_energy_eV_per_atom": -0.635, "energy_above_hull_meV_per_atom": 0, "cohesive_energy_eV_per_atom": 4.6, "band_gap_eV": 0.0, "states_at_fermi_level_per_eV_per_atom": 0.45, "unenhanced_sommerfeld_coefficient_mJ_per_K2_per_mol_of_atoms": 1.07, "density_g_per_cm3": 6.22, "volume_Å3_per_atom": 18.02, "magnetic_order": "ferromagnetic", "kind_of_order_is_decided_in_this_method": true, "net_moment_μB_per_formula_unit": 7.35, "dimensions_of_bonding": 3, "is_polar": false, "nearest_neighbours_Å": {"Ni–Al": 2.44, "Gd–Ni": 2.83}, "neighbours": {"Gd": "3 Ni (1 at 2.83 and 2 at 3.10 Å), 10 Al (4 at 3.12, 2 at 3.18 and 4 at 3.33 Å) and 2 Gd at 3.63 Å", "Ni": "6 Al (2 at 2.44 and 4 at 2.49 Å) and 3 Gd (1 at 2.83 and 2 at 3.10 Å)", "Al": "3 Ni (1 at 2.44 and 2 at 2.49 Å), 3 Al (1 at 2.66 and 2 at 2.81 Å) and 5 Gd (2 at 3.12, 1 at 3.18 and 2 at 3.33 Å)"}, "lowest_mixture_of_other_formulas": [{"formula": "GdNi2Al3", "space_group": "P6/mmm", "share_of_atoms": 0.75, "formation_energy_eV_per_atom": -0.657, "structure_is_from": "the Materials Project"}, {"formula": "Gd3Al2", "space_group": "P4_2/mnm", "share_of_atoms": 0.156, "formation_energy_eV_per_atom": -0.413, "structure_is_by_analogy": true}, {"formula": "GdAl2", "space_group": "Fd-3m", "share_of_atoms": 0.094, "formation_energy_eV_per_atom": -0.568, "structure_is_from": "the Materials Project"}], "energy_above_that_mixture_meV_per_atom": -24}, "structure": {"cell": {"a": 4.054, "b": 10.357, "c": 6.866}, "sites": [["Gd", "4c", 0, 0.0569, 0.25], ["Ni", "4c", 0, 0.7834, 0.25], ["Al", "8f", 0, 0.3362, 0.056]], "relaxed_in": "r²SCAN", "before_relaxation": {"source": "a calculated one from the Materials Project", "space_group": "Cmcm", "cell": {"a": 4.021, "b": 10.465, "c": 6.861}, "sites": [["Gd", "4c", 0, 0.0572, 0.25], ["Ni", "4c", 0, 0.7834, 0.25], ["Al", "8f", 0, 0.3352, 0.0559]]}}, "measured": ["The measured magnetic order of its Gd atoms is ferromagnetic, by magnetic measurements, on a polycrystal, at low temperature (Xu et al., Journal of Applied Physics, 2019).", "The measured Curie temperature of its Gd atoms is 30.5 K, by magnetic measurements, on a polycrystal (Xu et al., Journal of Applied Physics, 2019).", "A real order can be non-collinear, or repeat over a longer distance than any of the few arrangements that are calculated."], "notes_on_the_results": {"notes": ["The relaxed crystal is itself among the listed phases, one from the Materials Project, and the Materials Project or the COD lists a sample in its space group."]}, "run_times": {"relaxation_and_ground_state": ["r²SCAN single point, 13 runs (spin-polarised): from 7 s (8 atoms, 72 k-points) to 1.9 min (16 atoms, 320 k-points) on 4 vCPUs, summing to 10 min.", "r²SCAN single point, 4 runs (spin-polarised): from 8 s (16 atoms, 144 k-points, light settings) to 51 s (32 atoms, 160 k-points) on 16 vCPUs, summing to 2.1 min.", "r²SCAN relaxation, 3 runs (spin-polarised, 5 steps): from 24 s (16 atoms, 180 k-points) to 34 s (8 atoms, 300 k-points) on 16 vCPUs, summing to 83 s.", "r²SCAN relaxation (32 atoms, 75 k-points, spin-polarised, 5 steps): 6 s on one H100 GPU.", "r²SCAN relaxation (8 atoms, 640 k-points, spin-polarised, 4 steps): 35 s on 4 vCPUs (AMD EPYC 9R45).", "r²SCAN single point with band energies (8 atoms, 640 k-points, bands at 286 k-points, spin-polarised): 49 s on 4 vCPUs (Intel Xeon 6975P-C).", "Together these used 1.7 vCPU-hours and 6 s of an H100."]}}